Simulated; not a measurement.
{"material": "amorphous AlGaO₃ on monolayer MoTe₂", "family": "amorphous insulators on monolayer channels", "design": {"channel": "MoTe2", "host": "Al", "guest": "Ga", "share": 0.5, "nitrogen": 0}, "what": "one periodic stack of amorphous AlGaO₃ and monolayer MoTe₂, with two interfaces", "formula": "Al34Ga34Mo12H8O106Te24", "method": "A stack is periodic, with one perfect trigonal prismatic sheet of 12 formula units between the two faces of a film of the insulator. The film was melted and quenched alone by the learned potential PET-MAD, with every mass set to 25 u, and four hydrogens on each face, which extra anions balance (two H₂O in an oxide). Restraints kept it within 21 Å, the anions apart, and each hydrogen on an anion near its face. That potential, with D3's dispersion, laid the sheet on the film and set the stack's height. Then r²SCAN+rVV10 relaxed its atoms for up to about eight steps at Γ, and r²SCAN at one other k-point lined up the sheet and the film's middle by the potentials at their atoms. The insulator's edges are medians over 6 cells of the glass alone, which PET-MAD quenched and r²SCAN relaxed. They are from PBE0 with 1/ε∞ of exact exchange, in one snapshot of PET-MAD's zero-point and 300 K vibrations. The sheet is cut from the 2H crystal, as r²SCAN+rVV10 relaxes that. Its edges are the free sheet's in HSE06, each moved as spin–orbit coupling moves r²SCAN's. The code is our DFT code, but for the crystal, the spin–orbit shifts and the glass's ε∞, which are VASP's.", "check_against_measurements": {"summary": "This method failed its check, against 20 barriers for holes by photoemission on MoS₂ and WS₂ of one or more layers. A change of insulator was 1.31 eV off (root mean square), where 0.5 was allowed and predicting no change gives 1.28. The values were 1.0 eV off, and the worst, one each of TiO₂ and ZnO, 2.5 eV. Three changes of channel on silica were 0.95 eV off, against 0.57. Six conduction edges by internal photoemission were from 0.4 eV too low to 1.4 eV too high. These figures are from before hydrogen was tethered to the anions in the melt. The channel's gap, which the barrier for electrons subtracts, is unchecked, as are the density, the permittivity and the bonds.", "properties": {}}, "caveats": ["The barriers rest on the dipoles of the film's faces, which the potential and the assumed amount of hydrogen set, and the standard errors leave that out. The potential feels no long-range field, and nothing keeps a film unpolarised. So a stack's barriers are for the film's middle, between faces whose own can differ by 2 eV. An insulator that is grown on a sheet may meet it quite differently, and its screening of the sheet's gap isn't included.", "A stack has a gap if r²SCAN gives it over 0.3 eV at its one k-point. The others are averaged in, and the mean is unsound if they are the majority.", "By our own rule, a cell is partly crystallised if its cations' strongest Bragg peak is over half a perfect crystal's. Glassy ones have 0.15 to 0.4 of it, and some lie between.", "The hybrid's gaps of these glasses can miss those of real films by about 2 eV either way. Silica's is 9.9 eV against a measured 8.9 (Afanas'ev and Stesmans, 2000).", "The quick quench leaves defects in some films, such as molecules of water, or silicon with under four anions."], "this_stack": {"electron_barrier_ev": 0.126, "hole_barrier_ev": 4.328, "r2scan_gap_at_one_k_point_ev": 1.213}, "mean_of_all_stacks": {"electron_barrier_ev": 0.5, "hole_barrier_ev": 3.954, "percent_with_a_gap": 100.0}, "partly_crystallised": false, "strongest_bragg_peak_of_the_cations": 0.148, "closest_pair_across_without_hydrogen": {"atoms": "Te–O", "angstrom": 3.08}, "hydrogens_on_no_anion": 0, "oxygens_with_two_or_more_hydrogens": 0, "quench_ps": 14.7, "structure_from_learned_potential": {"lattice_angstrom": [[12.271, 0.0, 0.0], [-6.135, 10.627, 0.0], [0.0, 0.0, 25.288]], "sites_fractional": [["Mo", 0.1616, 0.669, 0.0644], ["Te", 0.8272, 0.3354, 0.9922], ["Te", 0.8281, 0.3363, 0.1343], ["Mo", 0.3286, 0.0026, 0.0628], ["Te", 0.9955, 0.6679, 0.9923], ["Te", 0.9947, 0.6709, 0.1348], ["Mo", 0.1595, 0.1691, 0.0631], ["Te", 0.8272, 0.8347, 0.9914], ["Te", 0.8305, 0.8365, 0.1336], ["Mo", 0.3285, 0.5028, 0.0648], ["Te", 0.9931, 0.1682, 0.9914], ["Te", 0.9922, 0.169, 0.1328], ["Mo", 0.4948, 0.8353, 0.0647], ["Te", 0.1619, 0.5019, 0.9934], ["Te", 0.1603, 0.5016, 0.1351], ["Mo", 0.4946, 0.3356, 0.0642], ["Te", 0.1616, 0.0037, 0.9918], ["Te", 0.1615, 0.0028, 0.1325], ["Mo", 0.6616, 0.6692, 0.0636], ["Te", 0.327, 0.335, 0.9939], ["Te", 0.3268, 0.3345, 0.135], ["Mo", 0.8268, 0.0015, 0.0626], ["Te", 0.4939, 0.6684, 0.9929], ["Te", 0.4965, 0.6698, 0.1358], ["Mo", 0.6614, 0.1687, 0.0638], ["Te", 0.3283, 0.8335, 0.9932], ["Te", 0.3279, 0.8369, 0.1352], ["Mo", 0.8281, 0.5028, 0.0635], ["Te", 0.4954, 0.17, 0.9925], ["Te", 0.4943, 0.1682, 0.1348], ["Mo", 0.9951, 0.8358, 0.0621], ["Te", 0.6601, 0.5017, 0.9925], ["Te", 0.6622, 0.503, 0.1348], ["Mo", 0.9938, 0.3357, 0.0629], ["Te", 0.6591, 0.0008, 0.9925], ["Te", 0.6624, 0.0027, 0.1352], ["Al", 0.0008, 0.7229, 0.4482], ["Ga", 0.6949, 0.1333, 0.559], ["O", 0.6016, 0.5496, 0.7909], ["O", 0.7511, 0.8389, 0.3738], ["Al", 0.0565, 0.1368, 0.8297], ["Al", 0.0584, 0.5242, 0.4213], ["Ga", 0.9628, 0.415, 0.3124], ["Al", 0.8098, 0.2763, 0.4212], ["O", 0.1955, 0.9942, 0.419], ["Ga", 0.166, 0.3356, 0.6319], ["O", 0.6483, 0.0312, 0.4967], ["O", 0.696, 0.1827, 0.6617], ["Al", 0.7274, 0.1324, 0.7322], ["O", 0.1434, 0.1851, 0.5997], ["Al", 0.7226, 0.9495, 0.5206], ["O", 0.8357, 0.266, 0.2808], ["O", 0.3495, 0.436, 0.3294], ["Al", 0.5084, 0.9249, 0.4526], ["O", 0.9236, 0.6892, 0.2823], ["O", 0.3248, 0.0279, 0.7804], ["Ga", 0.2994, 0.9722, 0.3738], ["Ga", 0.8271, 0.7022, 0.3424], ["Al", 0.3754, 0.633, 0.5035], ["O", 0.7108, 0.9905, 0.587], ["Ga", 0.7607, 0.4945, 0.4431], ["O", 0.0389, 0.9552, 0.5447], ["Al", 0.2647, 0.3157, 0.4623], ["O", 0.4493, 0.5658, 0.7041], ["O", 0.048, 0.5786, 0.297], ["O", 0.5639, 0.0088, 0.2945], ["Al", 0.8308, 0.9838, 0.7682], ["Ga", 0.2014, 0.417, 0.358], ["O", 0.6805, 0.2005, 0.3749], ["O", 0.1745, 0.4593, 0.5878], ["O", 0.0798, 0.8544, 0.814], ["O", 0.9786, 0.2534, 0.6476], ["O", 0.0913, 0.6773, 0.4062], ["Al", 0.4387, 0.0996, 0.5176], ["O", 0.5969, 0.1544, 0.7569], ["O", 0.7536, 0.4411, 0.7743], ["O", 0.6627, 0.8145, 0.7763], ["O", 0.6068, 0.7765, 0.6645], ["O", 0.4973, 0.2077, 0.4653], ["Al", 0.2385, 0.9189, 0.8322], ["O", 0.788, 0.0329, 0.7031], ["O", 0.9514, 0.7222, 0.6423], ["Ga", 0.0037, 0.2524, 0.7202], ["O", 0.5601, 0.3158, 0.6874], ["Ga", 0.5354, 0.1781, 0.6412], ["Al", 0.8743, 0.8584, 0.5012], ["O", 0.3262, 0.4144, 0.7933], ["O", 0.4435, 0.6139, 0.5624], ["O", 0.9724, 0.8687, 0.3405], ["O", 0.3706, 0.3141, 0.4147], ["O", 0.8731, 0.2828, 0.7435], ["O", 0.5176, 0.7365, 0.323], ["O", 0.8557, 0.1647, 0.428], ["O", 0.8743, 0.8795, 0.6419], ["O", 0.2933, 0.2178, 0.7163], ["O", 0.2622, 0.6734, 0.5241], ["O", 0.4663, 0.2893, 0.8006], ["O", 0.2261, 0.7692, 0.8172], ["Ga", 0.4097, 0.3151, 0.669], ["O", 0.5991, 0.5381, 0.5967], ["O", 0.146, 0.1464, 0.4795], ["O", 0.2843, 0.6102, 0.7602], ["O", 0.1911, 0.1246, 0.8244], ["O", 0.9003, 0.4587, 0.6738], ["Al", 0.9701, 0.8463, 0.5985], ["O", 0.3145, 0.9743, 0.8911], ["Al", 0.0068, 0.1831, 0.4448], ["Ga", 0.6115, 0.7656, 0.4259], ["Ga", 0.944, 0.187, 0.2878], ["Ga", 0.2382, 0.1031, 0.5974], ["O", 0.0264, 0.4639, 0.4853], ["O", 0.3495, 0.4031, 0.6287], ["Ga", 0.6073, 0.6817, 0.7306], ["O", 0.3276, 0.6713, 0.6493], ["Ga", 0.2402, 0.8928, 0.6517], ["Ga", 0.1258, 0.418, 0.5192], ["O", 0.9263, 0.4075, 0.3846], ["Al", 0.469, 0.432, 0.8212], ["O", 0.9773, 0.8635, 0.4505], ["Ga", 0.1999, 0.6281, 0.5955], ["O", 0.3194, 0.7455, 0.3083], ["Al", 0.062, 0.8405, 0.2933], ["O", 0.414, 0.9223, 0.3937], ["Ga", 0.5039, 0.5737, 0.3473], ["Ga", 0.4475, 0.4583, 0.5658], ["O", 0.0415, 0.555, 0.7853], ["O", 0.4077, 0.0178, 0.6708], ["O", 0.8349, 0.2935, 0.566], ["O", 0.4929, 0.8265, 0.8554], ["O", 0.1549, 0.114, 0.3439], ["O", 0.1441, 0.3082, 0.4146], ["O", 0.9085, 0.5878, 0.4872], ["Al", 0.0515, 0.9838, 0.3898], ["O", 0.806, 0.0719, 0.3266], ["O", 0.7995, 0.4932, 0.5775], ["O", 0.1331, 0.8189, 0.4945], ["O", 0.1695, 0.3786, 0.7045], ["Ga", 0.5487, 0.2238, 0.3937], ["Al", 0.2601, 0.8184, 0.5239], ["O", 0.473, 0.7659, 0.4659], ["O", 0.4024, 0.21, 0.6142], ["Al", 0.9197, 0.5711, 0.6246], ["O", 0.2465, 0.5547, 0.8664], ["Al", 0.1477, 0.9757, 0.4884], ["Al", 0.5805, 0.8887, 0.7982], ["O", 0.2825, 0.0574, 0.5333], ["Ga", 0.3304, 0.742, 0.7139], ["Ga", 0.0814, 0.7286, 0.7682], ["Ga", 0.4817, 0.8719, 0.336], ["Al", 0.8813, 0.7742, 0.6952], ["Al", 0.1951, 0.6143, 0.8137], ["O", 0.1245, 0.955, 0.2463], ["O", 0.1865, 0.8417, 0.3295], ["O", 0.9246, 0.6772, 0.7433], ["O", 0.7544, 0.8769, 0.2441], ["O", 0.0029, 0.1098, 0.2479], ["Ga", 0.0434, 0.1198, 0.5415], ["Al", 0.7027, 0.1338, 0.315], ["O", 0.1385, 0.9551, 0.6343], ["Ga", 0.7511, 0.9264, 0.6467], ["O", 0.4067, 0.1427, 0.3521], ["O", 0.403, 0.9447, 0.4978], ["Al", 0.3057, 0.4841, 0.7383], ["O", 0.8848, 0.0108, 0.5153], ["Ga", 0.3229, 0.2416, 0.3483], ["Ga", 0.8979, 0.4452, 0.7473], ["Al", 0.7235, 0.574, 0.5535], ["O", 0.7106, 0.8166, 0.4871], ["Ga", 0.5965, 0.3063, 0.7577], ["O", 0.6135, 0.3948, 0.4007], ["Ga", 0.2568, 0.3959, 0.8639], ["O", 0.5505, 0.1398, 0.5702], ["Ga", 0.4661, 0.6434, 0.6349], ["Al", 0.1684, 0.6842, 0.3418], ["Al", 0.7607, 0.5939, 0.7719], ["O", 0.6463, 0.4958, 0.4932], ["O", 0.2784, 0.4716, 0.4842], ["O", 0.4153, 0.4374, 0.8847], ["O", 0.6646, 0.6355, 0.3125], ["O", 0.5279, 0.5957, 0.4174], ["O", 0.9861, 0.1382, 0.7676], ["O", 0.7291, 0.6477, 0.7095], ["Ga", 0.6843, 0.8011, 0.3045], ["O", 0.7162, 0.039, 0.7917], ["Al", 0.3075, 0.169, 0.7784], ["O", 0.2017, 0.7836, 0.7097], ["O", 0.8532, 0.6377, 0.4014], ["O", 0.309, 0.2373, 0.2701], ["O", 0.0978, 0.274, 0.8659], ["O", 0.4667, 0.8789, 0.7473], ["O", 0.0289, 0.5616, 0.5836], ["O", 0.3942, 0.3513, 0.5102], ["O", 0.8226, 0.7042, 0.8299], ["O", 0.9543, 0.0454, 0.4066], ["Ga", 0.4425, 0.016, 0.7416], ["O", 0.2455, 0.8077, 0.5942], ["O", 0.7766, 0.3529, 0.4714], ["Ga", 0.1371, 0.0978, 0.2698], ["O", 0.1873, 0.553, 0.3789], ["O", 0.9204, 0.9807, 0.8381], ["O", 0.0699, 0.3444, 0.309], ["Al", 0.5088, 0.3694, 0.4594], ["O", 0.8424, 0.7408, 0.5499], ["O", 0.026, 0.2498, 0.5115], ["Ga", 0.8607, 0.305, 0.6386], ["Al", 0.9419, 0.8619, 0.8107], ["Al", 0.892, 0.455, 0.5268], ["O", 0.6255, 0.9328, 0.4036], ["Al", 0.7972, 0.0077, 0.3901], ["O", 0.9023, 0.8855, 0.7461], ["H", 0.9514, 0.6251, 0.2847], ["H", 0.3412, 0.6845, 0.2959], ["H", 0.3199, 0.3176, 0.2591], ["H", 0.8396, 0.9471, 0.2482], ["H", 0.3452, 0.0621, 0.8977], ["H", 0.3296, 0.6233, 0.8766], ["H", 0.7506, 0.6984, 0.848], ["H", 0.4644, 0.8755, 0.8745]]}, "structure_after_r2scan": {"lattice_angstrom": [[12.271, 0.0, 0.0], [-6.135, 10.627, 0.0], [0.0, 0.0, 25.288]], "sites_fractional": [["Mo", 0.0977, 0.6472, 0.0618], ["Te", 0.7652, 0.3156, 0.9898], ["Te", 0.7657, 0.316, 0.1319], ["Mo", 0.2654, 0.9834, 0.0602], ["Te", 0.9332, 0.6467, 0.9889], ["Te", 0.9322, 0.6512, 0.1317], ["Mo", 0.095, 0.1475, 0.0596], ["Te", 0.7649, 0.8144, 0.9877], ["Te", 0.7673, 0.8147, 0.1288], ["Mo", 0.2646, 0.4836, 0.0615], ["Te", 0.9302, 0.1491, 0.988], ["Te", 0.9286, 0.147, 0.1308], ["Mo", 0.4332, 0.8167, 0.0612], ["Te", 0.0981, 0.4822, 0.9901], ["Te", 0.0974, 0.4809, 0.133], ["Mo", 0.434, 0.3182, 0.0611], ["Te", 0.1007, 0.9839, 0.9875], ["Te", 0.0967, 0.9821, 0.1296], ["Mo", 0.5985, 0.6469, 0.0594], ["Te", 0.2642, 0.3164, 0.9911], ["Te", 0.2629, 0.3139, 0.1314], ["Mo", 0.7639, 0.9818, 0.0591], ["Te", 0.4312, 0.6494, 0.99], ["Te", 0.4342, 0.6498, 0.1319], ["Mo", 0.599, 0.1485, 0.0611], ["Te", 0.264, 0.813, 0.9909], ["Te", 0.2655, 0.817, 0.1322], ["Mo", 0.7656, 0.483, 0.0609], ["Te", 0.434, 0.1527, 0.991], ["Te", 0.4318, 0.1491, 0.1321], ["Mo", 0.9339, 0.8156, 0.0581], ["Te", 0.6, 0.4813, 0.9888], ["Te", 0.5998, 0.4838, 0.1323], ["Mo", 0.932, 0.3154, 0.0605], ["Te", 0.5969, 0.9826, 0.989], ["Te", 0.6006, 0.9824, 0.1323], ["Al", 0.0136, 0.7282, 0.4488], ["Ga", 0.7055, 0.1366, 0.561], ["O", 0.6097, 0.549, 0.7914], ["O", 0.7671, 0.8479, 0.3754], ["Al", 0.0639, 0.1367, 0.8297], ["Al", 0.0721, 0.5299, 0.422], ["Ga", 0.978, 0.4211, 0.3124], ["Al", 0.8243, 0.2828, 0.4219], ["O", 0.2088, 0.0003, 0.4196], ["Ga", 0.1778, 0.34, 0.6326], ["O", 0.6601, 0.0362, 0.4982], ["O", 0.7055, 0.1836, 0.6615], ["Al", 0.7373, 0.1331, 0.7326], ["O", 0.1556, 0.1897, 0.6004], ["Al", 0.734, 0.9536, 0.5217], ["O", 0.851, 0.2736, 0.2805], ["O", 0.3653, 0.447, 0.3303], ["Al", 0.5217, 0.9308, 0.4535], ["O", 0.9416, 0.6977, 0.2825], ["O", 0.3314, 0.0287, 0.7785], ["Ga", 0.3132, 0.9783, 0.3743], ["Ga", 0.8447, 0.709, 0.3417], ["Al", 0.3892, 0.6383, 0.5042], ["O", 0.7204, 0.9924, 0.5882], ["Ga", 0.7745, 0.5006, 0.4431], ["O", 0.0502, 0.9589, 0.5455], ["Al", 0.2786, 0.3206, 0.4627], ["O", 0.4583, 0.5653, 0.7053], ["O", 0.0627, 0.5852, 0.2984], ["O", 0.5795, 0.0165, 0.2959], ["Al", 0.8399, 0.9837, 0.7691], ["Ga", 0.2163, 0.4242, 0.3583], ["O", 0.6964, 0.208, 0.3752], ["O", 0.1855, 0.4633, 0.5887], ["O", 0.0896, 0.8551, 0.8142], ["O", 0.9897, 0.2566, 0.6477], ["O", 0.1047, 0.6829, 0.4075], ["Al", 0.4503, 0.1041, 0.518], ["O", 0.6071, 0.156, 0.7568], ["O", 0.7632, 0.4417, 0.7745], ["O", 0.672, 0.8162, 0.7764], ["O", 0.6164, 0.7764, 0.6651], ["O", 0.5102, 0.2116, 0.4657], ["Al", 0.2495, 0.9202, 0.8316], ["O", 0.7982, 0.0343, 0.7034], ["O", 0.9624, 0.7253, 0.6429], ["Ga", 0.0135, 0.2529, 0.7202], ["O", 0.5712, 0.3187, 0.6884], ["Ga", 0.5453, 0.1816, 0.6418], ["Al", 0.8869, 0.8632, 0.5022], ["O", 0.3349, 0.4153, 0.7954], ["O", 0.4575, 0.6188, 0.5631], ["O", 0.9879, 0.8761, 0.3402], ["O", 0.3847, 0.32, 0.4149], ["O", 0.8828, 0.2843, 0.7427], ["O", 0.5359, 0.7471, 0.3246], ["O", 0.8702, 0.1714, 0.4292], ["O", 0.8832, 0.8804, 0.6428], ["O", 0.3053, 0.2225, 0.716], ["O", 0.2753, 0.6777, 0.5251], ["O", 0.4746, 0.2897, 0.8009], ["O", 0.2357, 0.7699, 0.8157], ["Ga", 0.423, 0.322, 0.6695], ["O", 0.6107, 0.5383, 0.5975], ["O", 0.1589, 0.1512, 0.4804], ["O", 0.2936, 0.6106, 0.7611], ["O", 0.1979, 0.1236, 0.8235], ["O", 0.9107, 0.4612, 0.6743], ["Al", 0.9812, 0.8504, 0.5995], ["O", 0.3393, 0.9718, 0.8871], ["Al", 0.0217, 0.1906, 0.445], ["Ga", 0.6261, 0.773, 0.4263], ["Ga", 0.9592, 0.1943, 0.2858], ["Ga", 0.2498, 0.1075, 0.5984], ["O", 0.0394, 0.4691, 0.4861], ["O", 0.3615, 0.4087, 0.6285], ["Ga", 0.6161, 0.6808, 0.7323], ["O", 0.3379, 0.6734, 0.6501], ["Ga", 0.2514, 0.8963, 0.6525], ["Ga", 0.1393, 0.4235, 0.5199], ["O", 0.941, 0.4131, 0.3853], ["Al", 0.4773, 0.4323, 0.8232], ["O", 0.9909, 0.8691, 0.4515], ["Ga", 0.2117, 0.6322, 0.5963], ["O", 0.3343, 0.7519, 0.3105], ["Al", 0.0798, 0.8502, 0.2926], ["O", 0.4282, 0.9289, 0.3948], ["Ga", 0.5197, 0.5834, 0.3472], ["Ga", 0.4602, 0.4628, 0.5658], ["O", 0.0519, 0.5548, 0.7856], ["O", 0.4186, 0.0215, 0.671], ["O", 0.8456, 0.2974, 0.5669], ["O", 0.4985, 0.8264, 0.8541], ["O", 0.1693, 0.1211, 0.3438], ["O", 0.1593, 0.3146, 0.4151], ["O", 0.9209, 0.593, 0.4878], ["Al", 0.0666, 0.9917, 0.3894], ["O", 0.824, 0.0822, 0.3277], ["O", 0.8119, 0.4975, 0.5778], ["O", 0.1461, 0.8237, 0.4952], ["O", 0.18, 0.3801, 0.7053], ["Ga", 0.563, 0.2279, 0.394], ["Al", 0.2726, 0.8226, 0.5247], ["O", 0.4866, 0.7721, 0.4671], ["O", 0.4138, 0.2155, 0.6149], ["Al", 0.9311, 0.5742, 0.6252], ["O", 0.2507, 0.5503, 0.868], ["Al", 0.1593, 0.98, 0.4889], ["Al", 0.5896, 0.8902, 0.7986], ["O", 0.2941, 0.0615, 0.5342], ["Ga", 0.339, 0.7426, 0.7152], ["Ga", 0.091, 0.7287, 0.7688], ["Ga", 0.497, 0.8796, 0.3366], ["Al", 0.8904, 0.7743, 0.696], ["Al", 0.2058, 0.6151, 0.8155], ["O", 0.1502, 0.9678, 0.2476], ["O", 0.2005, 0.8475, 0.3308], ["O", 0.9339, 0.6763, 0.7435], ["O", 0.7723, 0.8919, 0.2464], ["O", 0.0223, 0.1205, 0.2465], ["Ga", 0.0555, 0.1245, 0.542], ["Al", 0.7196, 0.1419, 0.3148], ["O", 0.1498, 0.9586, 0.6348], ["Ga", 0.7595, 0.9267, 0.6476], ["O", 0.4204, 0.1478, 0.353], ["O", 0.4153, 0.949, 0.4988], ["Al", 0.3154, 0.4842, 0.7403], ["O", 0.8962, 0.015, 0.5171], ["Ga", 0.3372, 0.2471, 0.3487], ["Ga", 0.9083, 0.4472, 0.748], ["Al", 0.7354, 0.5777, 0.554], ["O", 0.7233, 0.8214, 0.488], ["Ga", 0.6056, 0.3072, 0.7589], ["O", 0.6269, 0.3989, 0.4013], ["Ga", 0.2637, 0.3923, 0.8679], ["O", 0.5617, 0.1449, 0.5708], ["Ga", 0.4747, 0.6437, 0.6362], ["Al", 0.1825, 0.6904, 0.3431], ["Al", 0.7698, 0.594, 0.7728], ["O", 0.6592, 0.5008, 0.4933], ["O", 0.2923, 0.476, 0.4856], ["O", 0.4224, 0.4324, 0.8868], ["O", 0.6816, 0.6452, 0.3136], ["O", 0.5419, 0.6036, 0.4176], ["O", 0.995, 0.1378, 0.767], ["O", 0.7382, 0.6481, 0.7103], ["Ga", 0.703, 0.812, 0.3056], ["O", 0.7258, 0.0399, 0.7917], ["Al", 0.3159, 0.1707, 0.7783], ["O", 0.2102, 0.7835, 0.7091], ["O", 0.8668, 0.6445, 0.4018], ["O", 0.3279, 0.2478, 0.2718], ["O", 0.1035, 0.2738, 0.8644], ["O", 0.4774, 0.8811, 0.7463], ["O", 0.0408, 0.5657, 0.5842], ["O", 0.4075, 0.355, 0.5105], ["O", 0.8326, 0.7042, 0.8302], ["O", 0.9693, 0.0518, 0.408], ["Ga", 0.4524, 0.0178, 0.742], ["O", 0.2573, 0.8117, 0.5948], ["O", 0.7896, 0.3585, 0.4719], ["Ga", 0.1561, 0.1088, 0.2684], ["O", 0.2019, 0.5595, 0.3805], ["O", 0.9266, 0.9809, 0.8374], ["O", 0.0842, 0.3503, 0.3102], ["Al", 0.5223, 0.3736, 0.4597], ["O", 0.8538, 0.7446, 0.5507], ["O", 0.0401, 0.2554, 0.5119], ["Ga", 0.8708, 0.3073, 0.6396], ["Al", 0.9515, 0.8629, 0.8118], ["Al", 0.904, 0.4594, 0.5273], ["O", 0.6409, 0.9403, 0.4053], ["Al", 0.8129, 0.0158, 0.3908], ["O", 0.9117, 0.885, 0.7468], ["H", 0.9693, 0.6333, 0.2839], ["H", 0.3545, 0.6913, 0.2962], ["H", 0.3429, 0.3282, 0.2588], ["H", 0.8615, 0.954, 0.2487], ["H", 0.3717, 0.057, 0.8989], ["H", 0.327, 0.6165, 0.8849], ["H", 0.7642, 0.6965, 0.8518], ["H", 0.4712, 0.8741, 0.875]]}, "definitions": "The barrier for holes is the channel's valence edge less the insulator's, and that for electrons is the insulator's conduction edge less the channel's. By our own rule, the glass's valence edge passes over one filled level for every 20 anions, which in oxides usually puts it 0.2 to 0.7 eV under the highest, and with nitrogen can put it further. Its conduction edge passes over up to as many empty levels that are spread over fewer than ten atoms.", "run_times": ["r²SCAN and HSE06 on the channel in our DFT code, 2 runs (3 to 12 atoms): 17 to 235 s each on 16 vCPUs (AMD EPYC, Intel Xeon).", "melt, quench and vibrations of the glass with PET-MAD, 6 runs (125 atoms): 2,563 to 3,198 s each on 4 vCPUs (AMD EPYC).", "r²SCAN relaxation of the glass in our DFT code, 6 runs (125 atoms): 83 to 258 s each on 16 vCPUs (AMD EPYC).", "levels of the glass in our DFT code, once with HSE06 and twice with dielectric-dependent PBE0, 6 runs (125 atoms): 264 to 330 s each on 16 vCPUs (AMD EPYC).", "melt and quench of the film with PET-MAD, 16 runs (182 atoms): 2,465 to 5,825 s each on 4 vCPUs (AMD EPYC).", "relaxation of the sheet on the film with PET-MAD and D3, 16 runs (218 atoms): 410 to 1,453 s each on 4 vCPUs (AMD EPYC).", "r²SCAN+rVV10 relaxation of the stack in our DFT code, 16 runs (218 atoms): 96 to 310 s each on 16 vCPUs (AMD EPYC, Intel Xeon)."]}